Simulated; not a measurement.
{"formula": "Sc3Mn4Ge4", "space_group": "Immm", "property": "Bader charges", "method": {"name": "r²SCAN, with Bader's analysis of the density", "program": "our DFT code", "known_error": "In our tests on over 100 crystals, our DFT code's and VASP's mean charges of an element differed by 0.01 e in the median, and by about 0.3 e at most, in perchlorates, where our DFT code's match a calculation with all the electrons."}, "notes": ["Sites are numbered by element in the order of the structure's list, and are given only where an element's atoms differ by 0.05 e or more.", "A Bader charge is not an oxidation state: in a salt it's usually smaller, and in an alloy it also counts how the atoms share the space.", "Our own script averages the atoms' charges, and gives any maximum of the density on a bond between two like atoms of a non-metal or metalloid to those atoms.", "Electrons between the atoms, as in an electride, count as an atom's unless the density has a maximum there.", "The remaining notes are on the crystal's structure and ground state.", "r²SCAN can give a metal moments that are too large, or that the real one lacks, and can choose the wrong order.", "r²SCAN's large moments on Mn made several metals' volumes over 5% too large in our tests."], "values": {"mean_charges_e": {"Sc": 1.54, "Mn": 0.26, "Ge": -1.41}, "charges_of_unlike_sites_e": {"Sc1": 1.59, "Sc2": 1.51, "Ge1": -1.45, "Ge2": -1.37}, "mean_basin_volumes_Å3": {"Sc": 11.9, "Mn": 14.4, "Ge": 23.6}}, "structure": {"cell": {"a": 4.018, "b": 7.019, "c": 13.316}, "sites": [["Sc", "2a", 0, 0, 0], ["Sc", "4j", 0.5, 0, 0.3778], ["Mn", "8l", 0, 0.306, 0.3244], ["Ge", "4h", 0, 0.1891, 0.5], ["Ge", "4i", 0, 0, 0.2208]], "relaxed_in": "r²SCAN", "starting_structure": "a calculated one, made by putting other elements into a structure from the Materials Project or the Crystallography Open Database and relaxing it with the learned potential PET-OMat"}, "ground_state": {"method": "r²SCAN", "program": "our DFT code", "energy_above_hull_meV_per_atom": 10, "magnetic_order": "antiferromagnetic"}, "run_times": {"this_property": ["Our DFT code, r²SCAN single point with Bader charges (11 atoms, 540 k-points, spin-polarised): 92 s on 16 vCPUs (AMD EPYC)."]}}